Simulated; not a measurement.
{"formula": "W2MoTe6", "space_group": "P-6m2", "property": "spin–orbit splittings at the band edges", "method": {"name": "r²SCAN with spin–orbit coupling", "program": "The DFT code for the states' shares on the atoms", "known_error": "In our tests on 11 semiconductors with no atom heavier than tellurium, r²SCAN's split-off energies were typically 5% under the measured ones (in Carrier and Wei, arXiv:cond-mat/0403409), while its gaps are usually too narrow, and its spin splittings have had only one test against measurement (Sakano et al., arXiv:1205.3005)."}, "notes": ["The bands, and so the gap, were made self-consistent with spin–orbit coupling, with no atom moved.", "Coordinates of k are in the reciprocal axes of the conventional cell.", "The remaining notes are on the crystal's structure and ground state.", "Without spin–orbit coupling, a narrow gap in r²SCAN+rVV10 of a compound of Sb, Te, Hg or Tl can be too wide as well as too narrow.", "With spin–orbit coupling a gap in r²SCAN+rVV10 is usually too narrow, so it needn't be nearer the real one than the gap without."], "structure": {"cell": {"a": 3.539, "c": 22.045}, "sites": [["W", "2g", 0, 0, 0.3221], ["Mo", "1c", "1/3", "2/3", 0], ["Te", "2g", 0, 0, 0.0815], ["Te", "2h", "1/3", "2/3", 0.2404], ["Te", "2h", "1/3", "2/3", 0.4037]], "relaxed_in": "r²SCAN+rVV10", "starting_structure": "a calculated one from the Alexandria database"}, "values": {"r²SCAN_gap_without_the_coupling_eV": 0.98, "r²SCAN_gap_with_the_coupling_eV": 0.68, "valence_top_at": "H", "conduction_bottom_at": "near k = (0.19, 0.19, 0)", "valence_split_off_energy_eV": null, "valence_spin_splitting_meV": 550, "conduction_spin_splitting_meV": 73}, "ground_state": {"method": "r²SCAN+rVV10", "program": "dft", "energy_above_hull_meV_per_atom": 32, "magnetic_order": "none"}, "notes_on_the_results": {"notes": ["Without the coupling, the conduction edge at K has three levels within 163 meV. With it, the second pair of levels there lies 125 meV higher than the first, and the third 179 meV higher. The closest fit to one threefold level has a split-off energy of 60 meV. That doesn't count as a value, since the fit misses one of the levels by 22 meV.", "Spins at the valence edge: the band's two branches lie 555 meV apart, with their spins along [0 0 1]. The second branch is taken as the nearest level with an opposed spin that has over half in common with the edge (here 89%). That is the sum, over the atoms, of the smaller of the two states' shares on each, from a further run that projected them on atomic orbitals. A nearer level with an opposed spin lies 333 meV lower than the edge, but has only 16% in common with it by their shares on the atoms, and so is taken as another band's. The splitting includes any repulsion from that band. The edge is a valley away from the k-points at which time reversal makes them meet, so it has no linear coefficient.", "Spins at the conduction edge: the band's two branches lie 73 meV apart, with their spins along [0 0 1]. The edge is a valley away from the k-points at which time reversal makes them meet, so it has no linear coefficient."]}, "run_times": {"this_property": ["r²SCAN single point, 2 runs (9 atoms): 11 s (49 k-points) and 22 s (242 k-points) on 4 vCPUs (AMD EPYC).", "r²SCAN single point with band energies, 3 runs (9 atoms, 49 k-points): from 15 s (bands at 14 k-points) to 24 s (bands at 39 k-points) on 4 vCPUs (AMD EPYC), summing to 56 s.", "r²SCAN+SOC single point with band energies (9 atoms, 49 k-points, with a search for the band edges over many further k-points): 29 s on 16 vCPUs (AMD EPYC).", "r²SCAN+SOC single point with band energies (9 atoms, 49 k-points, bands at 3 k-points): 81 s on 4 vCPUs (Intel Xeon).", "Together these used 19 vCPU-minutes."]}}